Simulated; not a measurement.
{"formula": "Ni3Ir7", "space_group": "C2/m", "property": "Bader charges", "method": {"name": "r²SCAN, with Bader's analysis of the density", "program": "our DFT code", "known_error": "In our tests on over 100 crystals, our DFT code's and VASP's mean charges of an element differed by 0.01 e in the median, and by about 0.3 e at most, in perchlorates, where our DFT code's match a calculation with all the electrons."}, "notes": ["Sites are numbered by element in the order of the structure's list, and are given only where an element's atoms differ by 0.05 e or more.", "A Bader charge is not an oxidation state: in a salt it's usually smaller, and in an alloy it also counts how the atoms share the space.", "Our own script averages the atoms' charges, and gives any maximum of the density on a bond between two like atoms of a non-metal or metalloid to those atoms.", "Electrons between the atoms, as in an electride, count as an atom's unless the density has a maximum there.", "The values leave out spin–orbit coupling.", "The remaining notes are on the crystal's structure and ground state.", "r²SCAN can give a metal moments that are too large, or that the real one lacks, and can choose the wrong order."], "values": {"mean_charges_e": {"Ni": 0.37, "Ir": -0.16}, "charges_of_unlike_sites_e": {"Ir1": -0.15, "Ir2": -0.19, "Ir3": -0.19, "Ir4": -0.11}, "mean_basin_volumes_Å3": {"Ni": 9.6, "Ir": 14.9}}, "structure": {"cell": {"a": 13.558, "b": 3.766, "c": 5.328, "beta": 101.63}, "sites": [["Ni", "2a", 0, 0, 0], ["Ni", "4i", 0.1981, 0, 0.5981], ["Ir", "2c", 0, 0, 0.5], ["Ir", "4i", 0.2013, 0, 0.107], ["Ir", "4i", 0.3985, 0, 0.6988], ["Ir", "4i", 0.3995, 0, 0.1968]], "relaxed_in": "r²SCAN", "starting_structure": "a calculated one from the Alexandria database"}, "ground_state": {"method": "r²SCAN", "program": "our DFT code", "energy_above_hull_meV_per_atom": 70, "magnetic_order": "ferromagnetic"}, "run_times": {"this_property": ["Our DFT code, r²SCAN single point with Bader charges (10 atoms, 756 k-points, spin-polarised): 86 s on 16 vCPUs (AMD EPYC)."]}}